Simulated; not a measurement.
{"formula": "V2RuIr5", "space_group": "Pbam", "property": "orbital make-up of the electronic states", "method": {"name": "r²SCAN, with Löwdin's projections of the states", "program": "our DFT code", "known_error": "In our tests on 61 crystals, our DFT code and VASP agreed within 0.05 eV on a centre and 1 point on a share nine times in ten, but another choice of orbitals often changes a share by 10 to 60% of itself, and typically moves a centre by 0.1 eV, or by 0.3 for an early metal's d and 0.7 for a metal's p."}, "notes": ["Our DFT code projects the states on free atoms' orbitals, made orthogonal by Löwdin's method, and our own script averages over energy, so counts and shares are approximate.", "A shell's centre is the mean energy of the middle 80% of its filled states, over all its element's atoms, and its marks are the means around their 10% and 90% points. Its count includes its share of the bonds, so a formally empty shell has one too.", "Energies are from the Fermi level, and states are counted down to −12 eV, or −17 for V 3d. A shell may have gaps between its marks, so its centre is a mean and needn't be a level. Weight in a distant band can pull a mark far out, and the centre too.", "Densities of states are of both spins, and are converged to about 5%, except beside narrow peaks and in dips. Those at the Fermi level are averaged over about 0.1 eV, so beside a steep edge they take in its tail.", "The rest of the states lies in shells that aren't named, such as most elements' outer s, or in no orbital, as between the atoms. Most metals' empty p shells aren't projected on, so their neighbours' counts and shares take in part of that weight.", "These states are calculated without spin–orbit coupling, which would split Ir 5d."], "values": {"filled_shells": {"V 3d": {"electrons_per_atom": 3.8, "centre_eV": -2.57, "lower_mark_eV": -5.8, "upper_mark_eV": -0.7}, "Ru 4d": {"electrons_per_atom": 7.2, "centre_eV": -3.03, "lower_mark_eV": -5.9, "upper_mark_eV": -0.7}, "Ir 5d": {"electrons_per_atom": 7.8, "centre_eV": -3.7, "lower_mark_eV": -6.2, "upper_mark_eV": -1.0}}, "states_at_the_fermi_level_per_eV_per_atom": 0.59, "mean_states_per_eV_per_atom_in_ranges_from_the_fermi_level": {"−1.5 to 0 eV": 0.99, "−0.3 to 0 eV": 0.64, "0 to 0.3 eV": 0.5, "0 to 1.5 eV": 1.0}, "shares_at_the_fermi_level_percent": {"Ir 5d": 55, "V 3d": 21, "Ru 4d": 17, "the rest": 8}, "states_at_the_fermi_level_per_eV_per_atom_of_its_element": {"V 3d": 0.49, "Ru 4d": 0.78, "Ir 5d": 0.52}}, "structure": {"cell": {"a": 5.38, "b": 10.763, "c": 3.8}, "sites": [["V", "4g", 0.2451, 0.1228, 0], ["Ru", "2b", 0, 0, 0.5], ["Ir", "2d", 0, 0.5, 0.5], ["Ir", "4g", 0.2483, 0.876, 0], ["Ir", "4h", 0.0006, 0.7504, 0.5]], "relaxed_in": "r²SCAN", "starting_structure": "a calculated one from the Alexandria database"}, "ground_state": {"method": "r²SCAN", "program": "our DFT code", "energy_above_hull_meV_per_atom": 10, "magnetic_order": "none"}, "notes_on_the_results": {"notes": ["Within 1.5 eV of the Fermi level the density of states, per eV and atom and averaged over about 0.1 eV, is highest (1.47) at the upper end of that range. Within 1.5 eV of the Fermi level it is lowest (0.46) at +0.25 eV."]}, "run_times": {"this_property": ["Our DFT code, r²SCAN single point with density of states (16 atoms, 252 k-points, 1,224-point k-mesh for the density of states): 27 s on 16 vCPUs (AMD EPYC)."]}}